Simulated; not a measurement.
{"material": "amorphous Fe₇₂B₁₆Hf₁₂", "nominal_atomic_percent": {"B": 16.0, "Fe": 72.0, "Hf": 12.0}, "how_its_cells_were_made": "The learned potential PET-OMat-S 1.0 cooled 4 melts of about 100 atoms (starting temperature 3500 to 4000 K) at 95 to 110 K/ps, with its pressure corrected to DFT's, to 45% of their starting temperature, and then to 300 K in a few ps. VASP, in r²SCAN at one k-point, with collinear spin from a ferromagnetic start, then relaxed each glass's atoms and volume at 0 K. So fast a quench leaves more disorder than a real glass has, and the composition may really crystallise or unmix.", "cell": "Number 3 of 4. One cell's values scatter about the glass's.", "atoms_in_the_cell": {"B": 16, "Fe": 72, "Hf": 12}, "structure": {"method": "A learned potential's quench, relaxed in r²SCAN by VASP.", "cubic_cell_side_angstrom": 10.59, "positions_angstrom": {"B": [[4.51, 1.69, 7.76], [3.3, 4.86, 4.8], [3.93, 0.1, 5.05], [9.99, 6.28, 4.65], [2.76, 6.4, 10.25], [8.72, 0.62, 2.53], [5.55, 4.17, 1.92], [6.59, 6.13, 4.61], [3.46, 3.14, 8.18], [1.37, 1.15, 3.16], [3.84, 3.16, 4.75], [10.33, 6.8, 8.95], [8.09, 4.83, 0.31], [9.45, 7.94, 9.97], [1.34, 8.59, 1.88], [6.34, 9.51, 0.03]], "Fe": [[3.31, 3.88, 2.73], [9.89, 3.66, 7.71], [3.12, 6.63, 3.61], [10.39, 9.51, 0.6], [8.28, 1.48, 6.09], [1.79, 8.77, 6.78], [6.39, 8.77, 8.35], [0.92, 5.16, 9.39], [4.15, 5.6, 1.3], [1.12, 7.98, 4.59], [6.8, 4.02, 4.97], [5.46, 2.66, 3.37], [4.28, 7.85, 7.56], [5.37, 3.11, 8.93], [4.55, 9.87, 1.09], [7.32, 3.54, 7.27], [10.29, 7.48, 2.73], [4.91, 6.23, 5.77], [1.16, 5.31, 4.27], [8.23, 9.54, 9.64], [6.94, 5.87, 1.9], [9.48, 7.98, 5.74], [10.01, 1.33, 4.11], [10.51, 8.97, 8.36], [8.76, 0.93, 0.42], [10.52, 1.18, 1.73], [8.5, 7.48, 7.99], [6.31, 5.96, 8.01], [7.66, 3.06, 9.65], [1.69, 2.85, 4.43], [5.9, 9.97, 5.89], [9.64, 6.17, 0.54], [9.43, 5.19, 2.69], [7.56, 6.83, 10.14], [0.3, 3.3, 2.69], [10.28, 10.22, 6.05], [1.79, 0.11, 5.07], [6.81, 0.21, 1.81], [0.25, 9.83, 3.17], [3.0, 1.88, 6.35], [5.12, 5.12, 3.65], [0.82, 0.78, 10.13], [1.33, 2.64, 8.68], [3.43, 1.42, 3.52], [3.79, 10.37, 7.12], [6.7, 0.89, 10.11], [2.05, 2.4, 1.24], [10.56, 6.21, 6.87], [1.45, 0.35, 7.76], [7.33, 1.5, 4.01], [8.15, 5.75, 6.15], [6.04, 4.73, 10.51], [6.53, 1.02, 7.75], [0.39, 1.94, 6.34], [3.91, 5.41, 8.52], [4.89, 10.35, 9.22], [2.94, 9.36, 3.25], [8.73, 5.22, 8.87], [8.16, 9.71, 7.04], [8.19, 6.94, 3.82], [3.09, 7.82, 1.31], [5.31, 10.55, 3.55], [2.19, 10.59, 1.39], [4.68, 3.98, 6.53], [1.89, 6.95, 8.28], [6.8, 7.76, 6.01], [5.36, 1.73, 5.66], [2.62, 6.57, 6.04], [2.98, 4.0, 10.22], [3.79, 8.58, 5.28], [3.16, 1.37, 9.44], [0.89, 7.51, 10.59]], "Hf": [[9.53, 3.8, 5.01], [1.82, 4.28, 6.77], [4.76, 2.12, 0.89], [5.44, 7.85, 3.14], [2.56, 9.2, 9.56], [1.47, 5.46, 1.57], [7.87, 3.03, 2.0], [8.08, 9.64, 4.29], [8.09, 8.46, 1.51], [5.09, 7.42, 10.28], [9.37, 1.13, 8.43], [10.18, 3.35, 0.06]]}}, "density": {"method": "The volume that VASP's r²SCAN gave after the learned potential's quench.", "known_error": "Against 31 measured amorphous metals it was 3% high on average, and its root-mean-square error in a change was 9%.", "g_per_cm3": 8.86}}